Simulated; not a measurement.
{"formula": "BaCaMgSn2", "space_group": "I-4m2", "property": "relaxed structure and formation energy", "method": {"name": "r²SCAN", "program": "dft", "known_error": "On alloys and other crystals with few anions or none in our tests, it missed measured formation enthalpies by 0.05 eV per atom and volumes by 1.5% on average. Its competing phases and elements may have used any of our builds. Put on one zero, their energies agreed within 0.13 meV per atom in nine of ten, but about one magnetic run in fifty ended in another state."}, "notes": ["A learned potential took the relaxation's first steps, and DFT finished it. No distortion of lower symmetry was looked for, except any that an order of spins or orbitals brings, so the crystal may be unstable against one.", "The values with spin–orbit coupling rest on a further run, with no atom moved. All the others leave it out.", "The hull is built from a list of measured and predicted phases of these elements, in the same method. Most of those were relaxed by a learned potential and then loosely by DFT, which in a few left the potential's cell as it was.", "The states at the Fermi level are averaged over about 0.1 eV.", "The formation energy is relative to bcc Ba, fcc Ca, hcp Mg and grey Sn.", "Our list of phases has no other structure of this formula, so none was compared.", "r²SCAN puts grey tin, the reference for Sn, about 0.1 eV per atom too far below white tin, the metal (against the real difference in Mehl et al., arXiv:2010.07168). So a metal's formation energy can be about 0.1 eV too high for each Sn atom, as our fit to measured intermetallics also finds, with a wide scatter. That changes its energy above the hull only where elemental Sn is a competing phase."], "values": {"formation_energy_eV_per_atom": -0.639, "energy_above_hull_meV_per_atom": 89, "cohesive_energy_eV_per_atom": 3.11, "band_gap_eV": 0.0, "states_at_fermi_level_per_eV_per_atom": 0.21, "unenhanced_sommerfeld_coefficient_mJ_per_K2_per_mol_of_atoms": 0.5, "density_g_per_cm3": 4.42, "volume_Å3_per_atom": 33.0, "magnetic_order": "none", "formation_energy_with_spin_orbit_eV_per_atom": -0.642, "band_gap_with_spin_orbit_eV": 0.0, "states_at_fermi_level_with_spin_orbit_per_eV_per_atom": 0.21, "dimensions_of_bonding": 3, "is_polar": false, "nearest_neighbours_Å": {"Sn–Sn": 2.9, "Ca–Sn": 3.09, "Mg–Sn": 3.09, "Ba–Sn": 3.86}, "neighbours": {"Ba": "8 Sn at 3.86 Å, 4 Ca at 4.10 Å and 4 Mg at 4.10 Å", "Ca": "4 Sn at 3.09 Å, 4 Mg at 3.58 Å and 4 Ba at 4.10 Å", "Mg": "4 Sn at 3.09 Å, 4 Ca at 3.58 Å and 4 Ba at 4.10 Å", "Sn": "1 Sn at 2.90 Å, 2 Ca at 3.09 Å, 2 Mg at 3.09 Å and 4 Ba at 3.86 Å"}, "lowest_mixture_of_other_formulas": [{"formula": "CaMgSn", "space_group": "Pnma", "share_of_atoms": 0.6, "formation_energy_eV_per_atom": -0.65, "structure_is_from": "the Materials Project"}, {"formula": "BaSn", "space_group": "Cmcm", "share_of_atoms": 0.4, "formation_energy_eV_per_atom": -0.846, "structure_is_from": "the Materials Project"}], "energy_above_that_mixture_meV_per_atom": 89}, "structure": {"cell": {"a": 5.057, "c": 12.905}, "sites": [["Ba", "2a", 0, 0, 0], ["Ca", "2c", 0, 0.5, 0.25], ["Mg", "2d", 0, 0.5, 0.75], ["Sn", "4e", 0, 0, 0.3875]], "relaxed_in": "r²SCAN", "before_relaxation": {"source": "a calculated one from the Alexandria database", "space_group": "I-4m2", "cell": {"a": 5.059, "c": 13.036}, "sites": [["Ba", "2a", 0, 0, 0], ["Ca", "2c", 0, 0.5, 0.25], ["Mg", "2d", 0, 0.5, 0.75], ["Sn", "4e", 0, 0, 0.388]]}}, "notes_on_the_results": {"notes": ["No moments survive from a start with parallel spins.", "It has no gap, as the valence and conduction bands overlap, by at least 0.35 eV.", "With spin–orbit coupling it has no gap, as the valence and conduction bands overlap by at least 0.28 eV. Without it there is none, as they overlap by at least 0.35 eV. The two overlaps come from different k-points, so a change in them needn't all be the coupling's."]}, "run_times": {"relaxation_and_ground_state": ["The learned potential PET-MAD, first guess at the structure, which DFT may not use (5 atoms): 11 s on 4 vCPUs (Intel Xeon).", "r²SCAN single point, 4 runs (5 atoms): from 8 s (200 k-points, light settings) to 13 s (200 k-points, spin-polarised, light settings) on 4 vCPUs (AMD EPYC), summing to 44 s.", "r²SCAN relaxation (5 atoms, 243 k-points, 6 steps): 16 s on 4 vCPUs (AMD EPYC).", "r²SCAN single point with band energies, 3 runs (5 atoms, 256 k-points): from 6 s (bands at 5 k-points) to 30 s (bands at 153 k-points) on 4 vCPUs (AMD EPYC), summing to 47 s.", "r²SCAN single point with band energies (5 atoms, 256 k-points, bands at 388 k-points): 9 s on 16 vCPUs (AMD EPYC).", "r²SCAN single point with density of states (5 atoms, 147 k-points, 1,176-point k-mesh for the density of states): 22 s on 4 vCPUs (AMD EPYC).", "r²SCAN+SOC single point with density of states (5 atoms, 147 k-points, 1,176-point k-mesh for the density of states): 16 s on 16 vCPUs (AMD EPYC).", "r²SCAN+SOC single point with band energies (5 atoms, 147 k-points, bands at 11 k-points): 20 s on 4 vCPUs (AMD EPYC).", "Together these used 17 vCPU-minutes."]}}